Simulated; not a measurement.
{"formula": "BaGeSi3O9", "space_group": "P-6c2", "property": "Pockels effect", "method": {"name": "r²SCAN perturbation theory for χ⁽²⁾, the Raman tensors, the Born charges and the vibrations at Γ, in a clamped cell at 0 K and at low optical frequency", "program": "The DFT code, with our own scripts for combining those by Veithen, Gonze and Ghosez's formula", "known_error": "In our tests on ten bulk crystals with gaps over 1.5 eV in r²SCAN, a main entry was typically 16% from the measured one and 0.6 to 1.3 times it, but three or four times off against films of AlN and GaN, and other entries were rougher."}, "notes": ["r is in Voigt's notation, with x along a and z along c. Symmetry gives the entries that aren't listed, and all change sign in the inverted crystal.", "Each largest value is over all polarisations of the light and directions of the field. The field's sense, which isn't given, is the one that makes r positive, and its parts' signs follow that.", "A field E changes the refractive index n by −n³rE/2.", "The remaining notes are on the crystal's structure and ground state.", "The gap in r²SCAN is typically 20 to 30% too narrow, by our tests."], "values": {"largest_r_pm_per_V": 1.14, "largest_n3r_pm_per_V": 5.37, "largest_n3r_over_the_permittivity_along_the_field_pm_per_V": 0.71, "of_the_largest_r": {"light_polarised": "along a", "field": "at θ = 90° from z and φ = 90° from x", "electrons_part_pm_per_V": 0.27, "ions_part_pm_per_V": 0.87, "clamped_permittivity_along_the_field": 7.6, "vibrations_that_give_most": [{"frequency_cm-1": 117, "part_pm_per_V": 0.59, "kinetic_energy": "68% on Ba, 17% on O and 10% on Si"}]}, "r_pm_per_V": {"r22": -1.14}, "electrons_parts_pm_per_V": {"r22": -0.27}, "ions_parts_pm_per_V": {"r22": -0.87}, "refractive_indices_for_light_polarised": {"across c": 1.678, "along c": 1.658}}, "structure": {"cell": {"a": 6.599, "c": 9.572}, "sites": [["Ba", "2a", 0, 0, 0], ["Ge", "2c", "1/3", "2/3", 0], ["Si", "6k", 0.4529, 0.039, 0.25], ["O", "6k", 0.4075, 0.2635, 0.25], ["O", "12l", 0.1013, 0.4281, 0.1097]], "relaxed_in": "r²SCAN", "starting_structure": "a calculated one from the Materials Cloud three-dimensional crystals database, as copied in the data set Massive Atomic Diversity"}, "ground_state": {"method": "r²SCAN", "program": "dft", "energy_above_hull_meV_per_atom": 0, "magnetic_order": "none"}, "notes_on_the_results": {"notes": ["The electrons' response keeps r²SCAN's own gap, which is about 4.8 eV on its k-mesh, though a mesh can miss the band edges. The cell is clamped, as above its acoustic resonances, so the part that a piezoelectric strain adds is left out.", "The product n³r is largest for about the same light and field as r.", "The ratio of n³r to the clamped permittivity along the field is largest for about the same light and field as r."]}, "run_times": {"this_property": ["r²SCAN DFPT Raman tensors and χ⁽²⁾ with their ground state (28 atoms, 18 k-points, 48-point k-mesh for the density and further k-points of its own for the field's response): 2.3 min on 16 vCPUs (AMD EPYC).", "r²SCAN DFPT Γ-point phonons, permittivity and Born charges with their ground state (28 atoms, 48 k-points, further k-points of its own for the field's response): 85 s on 16 vCPUs (AMD EPYC).", "Together these used 59 vCPU-minutes."]}}